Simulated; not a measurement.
{"formula": "Bi2CoFeO6", "space_group": "P4mm", "property": "lattice thermal conductivity", "of": {"temperature_K": 300}, "method": {"name": "harmonic phonons by finite displacements in r²SCAN+U", "program": "Our DFT code for the forces and phonopy 4.13 for the interpolation, with our own scripts for the force constants and sums", "known_error": "In our tests of r²SCAN, 11 of 136 crystals with a measured structure had an imaginary mode, and in 7 crystals whose lowest mode was at 20i to 73i cm⁻¹, VASP's lay within 9 cm⁻¹ of it."}, "notes": ["The vibrations are calculated without spin–orbit coupling, which can shift them with such heavy atoms.", "The remaining notes are on the crystal's structure and ground state.", "In our tests on oxides, the gap in r²SCAN with a U missed measured ones by 0.5 eV on average, and was about as often too wide as too narrow.", "With spin–orbit coupling a gap in r²SCAN+U is usually too narrow, so it needn't be nearer the real one than the gap without.", "r²SCAN+U can choose the wrong magnetic order, or give one to a crystal that really has none."], "caution": "Some of these results are doubtful; see the notes after them.", "structure": {"cell": {"a": 3.721, "c": 9.536}, "sites": [["Bi", "1a", 0, 0, 0], ["Bi", "1a", 0, 0, 0.4936], ["Co", "1b", 0.5, 0.5, 0.2123], ["Fe", "1b", 0.5, 0.5, 0.7105], ["O", "1b", 0.5, 0.5, 0.3971], ["O", "1b", 0.5, 0.5, 0.9004], ["O", "2c", 0.5, 0, 0.1383], ["O", "2c", 0.5, 0, 0.6327]], "relaxed_in": "r²SCAN+U (U = 2.3 eV on Co and 2.5 eV on Fe)", "starting_structure": "a calculated one from the Materials Project"}, "values": {"conductivity_W_per_m_K": null}, "ground_state": {"method": "r²SCAN+U", "program": "our DFT code", "energy_above_hull_meV_per_atom": 34, "magnetic_order": "antiferromagnetic"}, "notes_on_the_results": {"notes": ["No conductivity was calculated, since the Boltzmann equation needs every phonon to be real.", "There are imaginary modes at 3 of the 6 wavevectors that were calculated. The lowest calculated mode is 31i cm⁻¹ at Z. It has 79% of its kinetic energy on Bi and 14% on O, and moves the atoms mostly perpendicular to c. O moves furthest. So the crystal would distort at 0 K, unless zero-point motion prevents it. Heat can make such a structure stable, which harmonic phonons can't show."]}, "run_times": {"this_property": ["Our DFT code, r²SCAN+U single point (20 atoms, 128 k-points, spin-polarised): 48 s on 4 vCPUs (AMD EPYC).", "Our DFT code, r²SCAN+U single point, 56 runs (spin-polarised): from 20 s (20 atoms, 128 k-points) to 84 s (40 atoms, 64 k-points) on 16 vCPUs, summing to 52 min.", "Our DFT code, PBEsol+U single point, 4 runs (20 atoms, spin-polarised): from 9 s (18 k-points, light settings) to 16 s (36 k-points) on 4 vCPUs (AMD EPYC), summing to 52 s.", "Our DFT code, PBEsol+U search for the lowest filling of the orbitals, 2 runs (20 atoms, 8 k-points, spin-polarised, light settings): 7 to 10 s each on 4 vCPUs (AMD EPYC).", "Our DFT code, PBEsol+U relaxation (20 atoms, 36 k-points, spin-polarised, 8 steps): 39 s on 4 vCPUs (AMD EPYC).", "Our DFT code, PBEsol+U relaxation (20 atoms, 150 k-points, spin-polarised, 2 steps): 13 s on 16 vCPUs (AMD EPYC).", "Our DFT code, PBEsol+U single point with band energies (20 atoms, 150 k-points, bands at 44 k-points, spin-polarised): 22 s on 16 vCPUs (AMD EPYC).", "Our DFT code, PBEsol+U single point with band energies (20 atoms, 150 k-points, bands at 14 k-points, spin-polarised): 35 s on 4 vCPUs (AMD EPYC).", "Our DFT code, PBEsol+U DFPT permittivity and Born charges with their ground state (20 atoms, 75 k-points, further k-points of its own for the field's response, spin-polarised): 42 s on 16 vCPUs (AMD EPYC).", "phonopy, phonon spectrum and thermal properties from given force constants (10 atoms): 2 s on 4 vCPUs (AMD EPYC).", "phonopy, phonon density of states from given force constants (10 atoms): 2 s on 4 vCPUs (AMD EPYC).", "Together these used 14 vCPU-hours."]}}